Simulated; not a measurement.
{"formula": "Mg2SnGeN4", "space_group": "Pmn2_1", "property": "point defect", "of": {"defect": "Ge on Sn's site"}, "method": {"name": "HSE06 supercell at one k-point, with the atoms held where r²SCAN left them after a search in PBEsol, and corrected for its size", "program": "VASP 6.6.1, with our DFT code for the band gap and the permittivities, and pydefect 0.10.1 for the correction", "known_error": "This sort of defect wasn't checked systematically, but donors' levels deeper than 0.1 eV were 0.3 eV from measured ones on average, and anion vacancies' 0.5 eV."}, "notes": ["Charges from +2 to −2 were calculated, in a supercell of 64 atoms whose images lie 10.3 Å apart. There, at one mean-value k-point, away from Γ, VASP relaxed 17 defect structures with PBEsol, and then, with r²SCAN, the best at each charge that the defect held. A relaxation stops, often at its first step in the second functional, once it is predicted to gain under 4 meV more in the first or 8 meV in the second, and that gain is counted. One that runs out of steps may have up to 50 meV left. The size correction (after Kumagai and Oba) uses a static permittivity of 7.9 to 9.9 by axis.", "An electron that might trap itself beside it wasn't sought. Only the nearest neighbours are listed, so longer bonds may be left out.", "The remaining notes are on the crystal's structure and ground state.", "The gap in r²SCAN is typically 20 to 30% too narrow, by our tests."], "caution": "Some of these results are doubtful; see the notes after them.", "values": {"host_band_gap_eV": 2.73, "stable_charges": null, "transition_levels": [{"charges": "+1/0", "above_valence_band_eV": null, "below_conduction_band_eV": null}]}, "structure": {"cell": {"a": 6.532, "b": 5.856, "c": 5.329}, "sites": [["Mg", "4b", 0.249, 0.1658, 0], ["Sn", "2a", 0, 0.3462, 0.4962], ["Ge", "2a", 0, 0.6665, 0.9935], ["N", "2a", 0, 0.364, 0.1066], ["N", "2a", 0, 0.6693, 0.6445], ["N", "4b", 0.2337, 0.824, 0.1063]], "relaxed_in": "r²SCAN", "starting_structure": "a calculated one from the Alexandria database"}, "ground_state": {"method": "r²SCAN", "program": "our DFT code", "energy_above_hull_meV_per_atom": 19, "magnetic_order": "none"}, "notes_on_the_results": {"notes": ["VASP then ran HSE06 on two of the defect's structures and on the perfect cell, with the atoms held. Those are the states that were stable in r²SCAN or might become so, and the hybrid hasn't tested any other charge. The valence-band top is the perfect cell's highest level, moved by r²SCAN's step from its k-point to the true top, and the gap of 2.7 eV is HSE06's by our DFT code. These values leave out spin–orbit coupling, which hardly changes the ground state's gap.", "The study in r²SCAN has these doubts. A hole traps itself beside it by 0.28 eV, and in the perfect crystal by perhaps 0.19 eV, so the defect hardly binds it, and the energy and levels at a charge of +1 aren't counted. The hybrid ran only on its structures, so a level beside a charge of +1 isn't settled here either.", "As the Fermi level rises through the gap, the defect's charge seems to go from +1 to 0. (+1/0) isn't settled, and came out 0.08 eV above the valence-band top and 2.65 eV below the conduction-band bottom. No negative state was found to be stable in the gap.", "Counting from the valence-band top, the study from r²SCAN's energies, in the same gap, has (+1/0) at 0.28 eV. That study's energy at a charge of +1 isn't plain r²SCAN's, whose self-interaction tends to spread a carrier. The trapped hole's energy is taken from its orbital, as calculated in the same structure without that carrier. Not all of that study's levels are settled.", "At a charge of 0, it has 4 N at 1.89 to 1.93 Å, where Sn had 4 N at 2.05 to 2.09 Å. At a charge of +1, with one unpaired electron and 55% of the atoms' spin on one N, it has 4 N at 1.87 to 1.96 Å, where Sn had 4 N at 2.05 to 2.09 Å.", "HSE06 often makes so wide a gap too narrow, by a few tenths of an eV or, in the widest, by over 2 eV, so levels may lie further from one edge or both than is given, and one just inside the true gap may be missed."]}, "run_times": {"this_property": ["Our DFT code, r²SCAN single point (16 atoms, 48 k-points): 11 s on 4 vCPUs (AMD EPYC).", "Our DFT code, HSE06 single point with band energies (16 atoms, 54 k-points, bands at 2 k-points): 1.7 min on 16 vCPUs (AMD EPYC).", "Our DFT code, r²SCAN single point with band energies (16 atoms, 108 k-points, bands at 4 k-points): 14 s on 4 vCPUs (AMD EPYC).", "Our DFT code, r²SCAN DFPT Γ-point phonons, permittivity and Born charges with their ground state (16 atoms, 72 k-points, further k-points of its own for the field's response): 74 s on 16 vCPUs (AMD EPYC).", "pydefect, finite-size charge corrections, 19 runs: 2 to 3 s each on 4 vCPUs (Intel Xeon), summing to 41 s.", "Its runs, timed or not, include those on the perfect crystal, and the semilocal search for the defect's structures."]}}